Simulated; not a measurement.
{"formula": "Zr5Sb3As", "space_group": "P6_3/mcm", "property": "optical response and colour of a metal", "method": {"name": "r²SCAN", "program": "dft", "known_error": "In our tests on 21 metals, its reflectance near 633 nm missed the measured one by 4 percentage points in the median, but by 19 to 28 in copper, TiN and AuAl₂, and in an earlier test by 38 in VN."}, "notes": ["The spectrum is that of independent particles, without local fields or spin–orbit coupling. The free electrons' damping isn't calculated, but taken as 0.1 eV. The transitions between bands are smeared by 0.1 eV, and their lifetimes, which would smooth peaks and dips, are left out.", "A reflectance is a flat surface's at normal incidence, and the colour is that of its mirror reflection in daylight. They and ε are means over polarisations. The film is free-standing and has that mean ε, and the sunlight is AM1.5G. The sphere is far smaller than the wavelength, and a value for a range is a mean over photon energy.", "The lowest plasmon is taken as the first energy at which ε₁ rises through zero with an ε₂ under 2, or under 5 if that zero is sharp. The strongest peak of energy loss can lie far higher. Over 8 eV ε₁ often grazes zero, so the plasmon can be many eV wide, and another zero could have counted. Its energy hasn't been tested against measurement."], "structure": {"cell": {"a": 8.629, "c": 5.95}, "sites": [["Zr", "4d", "1/3", "2/3", 0], ["Zr", "6g", 0.2625, 0, 0.25], ["Sb", "6g", 0.6043, 0, 0.25], ["As", "2b", 0, 0, 0]], "relaxed_in": "r²SCAN", "starting_structure": "a calculated one from the Materials Project"}, "values": {"unscreened_plasma_energy_of_free_electrons_eV": 3.24, "least_unscreened_plasma_energy_over_polarisations_eV": 2.9, "polarisation_of_plasmon_and_onset": "along c", "lowest_plasmon_eV": 18.12, "interband_onset_eV": null, "reflectance_percent": {"450 nm": 42, "550 nm": 47, "633 nm": 58, "650 nm": 60}, "permittivity_at_633_nm": {"ε1": -5.6, "ε2": 17}, "interband_ε2": {"0.5 eV": 54, "0.75 eV": 44, "1 eV": 38, "1.25 eV": 41, "1.5 eV": 32, "2 eV": 16, "3 eV": 12, "5 eV": 12}, "plasmonic_quality_−ε1/ε2_at_633_nm": 0.33, "colour_CIELAB": {"L*": 75, "a*": 5, "b*": 7, "C*": 9}, "sunlight_absorbed_by_an_opaque_piece_percent": 43, "daylight_through_a_10_nm_film_percent": 32, "width_of_hyperbolic_range_eV": 0.0, "absorption_of_a_small_sphere_in_water_um2_per_um3": {"400 to 700 nm": 17, "700 to 1350 nm": 4.2}, "mean_interband_ε2_from_800_to_2500_nm": 41}, "ground_state": {"method": "r²SCAN", "program": "dft", "energy_above_hull_meV_per_atom": 23, "magnetic_order": "none"}, "notes_on_the_results": {"notes": ["The free electrons' plasma energy is 3.24 eV (2.9 across c and 3.8 along c). The plasmon is given for light polarised along c, where the crystal conducts best. That polarisation's ε₁ first rises through zero at 2.30 eV, but with an ε₂ of 14 that is too damped to count as a plasmon. The lowest zero that is sharp, or has little loss, is the plasmon at 18.12 eV.", "For light polarised along c, the ε₂ of the transitions between bands is already over 1 at 0.3 eV, the lowest energy that is looked at, so no onset is given. A clear window, in which it stays under 1 just above the plasmon, is looked for only where the plasmon lies under 5 eV.", "At 633 nm, depending on the polarisation, it reflects 58% across c and 60% along c, a contrast of 2 points.", "The absorption of a small sphere of it in water has no strong, clear peak between 0.5 and 5 eV, but rises to 40 μm² per μm³ by 5 eV. The sphere's plasmon needs ε₁ near −3.5 and a small ε₂.", "From 4.06 eV to 5.14 eV, ε₁ is negative for one polarisation and positive for another, and that is the widest of several such stretches. But to count as hyperbolic it has to be larger in size than ε₂ in both, and no such range is 0.05 eV wide. Within that stretch it comes nearest at 4.64 eV, where ε is 1.7 + 12i across c and −2.1 + 13i along c."]}, "run_times": {"this_property": ["r²SCAN single point with independent-particle optics (18 atoms, 200 k-points, 159 empty bands): 51 min on 4 vCPUs (AMD EPYC)."]}}